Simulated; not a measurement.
{"what": "The passage of one F atom through graphene with a six-atom hole (one ring) whose 6 rim atoms each carry one H.", "series": ["Non-metal atoms through graphene with a six-atom hole (one ring) whose 6 rim atoms each carry one H (the atom changes)", "F atoms through openings in graphene (the opening changes)", "F atoms through sheets with a six-atom hole (one ring) whose 6 rim atoms each carry one H (the sheet changes)"], "method": "Plane-wave PAW DFT in VASP 6.6.1, with Gaussian smearing of 0.05 eV, and a correction of the energy for the cell's dipole. Structures, and every value that names no other method, are from r²SCAN+rVV10 on a shifted 2×2 k-mesh, at its own lattice constant. Structures, paths and vibrations are on quicker settings (450 eV, coarser grids and softer datasets), and the values under energies are single points at 500 eV. At each minimum and top the next lower total moment was tried too. So was the next higher, if the free guest and the empty sheet have that much, if moments were opposed, or if the gap for turning a spin was under 1.2 eV. Where a low-lying state had two or more unpaired electrons on separate atoms, one start with those opposed was tried as well. The values of HSE06+D3(BJ), rev-vdW-DF2, RPBE+D3(0) are single points at those structures, from r²SCAN+rVV10's lowest spin state and any of another total within 0.4 eV, and not their own minima or saddles. D3 is added by the library dftd3, with no three-body term. Each value under energies includes the change that r²SCAN+rVV10 gave on a shifted 4×4 k-mesh. The periodic cell is neutral, with one guest, and the sheet free-standing, with no substrate or field. Spin is collinear, with no spin–orbit coupling. Energies are static, with no zero-point or thermal terms, except where they say so.", "search": "The learned potential PET-MAD-S 1.6 proposed the structures: it dropped the atom on up to ten spots of each face (or of one, where they're alike) and put it at 16 random places in the sheet, all within 3.4 Å of the defect's middle, and relaxed 1 way through, of which 1 had its minima relaxed in DFT. The minima and tops given here were then relaxed in r²SCAN+rVV10, with every atom free and the cell fixed, by our own optimiser. A hop's images were roughly relaxed across it, each with a spring to its proposed place, and its saddle was then converged with no spring. A saddle's order was tested only in the guest's own vibrations. The atom was also dropped into the widest channel in r²SCAN+rVV10 itself, and straight over the potential's best landing if that lay within the sheet and no other drop had reached it. The potential disfavours an unbonded atom, so DFT also followed the way straight through the widest channel. The potential's ways were then considered only if that had a barrier of over 0.3 eV, and without their hops to or from minima over its top. The path is the lowest over all those hops, which may be joined through copies by symmetry. Hops that looked far lower than the highest weren't climbed. No path was tried on which the atom stays behind in place of one of the sheet's, or carries one away, so a lower route may exist.", "lab_check": "This kind missed its only measured barrier: r²SCAN+rVV10 gives 4.2 eV for H through flat graphene, four times the 1.0 eV that one lab infers for it (Sun et al., arXiv:1912.09220), perhaps of another process. H's binding to graphene is within 3% of a value inferred from its lifetime on graphite, and Si's bond in graphene's vacancy within 4% of its imaged length. Six of seven observed sites or moments are right. The exception is H on h-BN, which is seen on B in a thin film, and here rests unbonded. Nothing is checked for the chalcogenides, or for a barrier at a defect.", "known_errors": "The search can miss a lower path or minimum. Two random cases that were searched again, harder and from another seed, gave the same within 1 meV, which is too few to say how often. The cell's size is still untested for atoms. The other functionals are at the main one's lattice constant, so part of their spread is strain. In graphene and h-BN, RPBE gains about 0.8 eV for each Å by which the sheet's bonds lengthen in all, which can be most of a low barrier, and rev-vdW-DF2 a third of that. ", "definitions": "A minimum counts if the guest has pulled none of the sheet's atoms from its place and lies within 4.2 Å of the defect's axis, or else only where no other was found. A landing is the lowest such one that an atom dropped from that side relaxed into, which can lie within the sheet, or any lower one on the paths at over 0.5 Å from the middle on that side, if the way from there has the same top. A barrier is the path's top over that landing, so it leaves out the energy to get away again afterwards. The binding energy is the free atom's and the empty sheet's, less that of the deepest minimum that counts, which needn't lie on the path. A height is over the sheet's middle plane, as that lies about the atom. ", "empty_sheet": {"cell": "C66H6", "lattice_constant_A": 2.456, "faces_are_alike": true, "widest_straight_channel_radius_to_the_nuclei_A": 1.81, "buckling_A": 0.01, "cell_moment_muB": 0, "about": "It was relaxed from the lowest form that an earlier search, in our DFT code, had found from starts near the plain cut. One whose atoms have hopped to other sites could be lower.", "largest_move_as_the_opening_relaxed_A": 0.12}, "free_atom_moment_muB": {"r²SCAN+rVV10": 1.0, "HSE06+D3(BJ)": 1.0, "rev-vdW-DF2": 1.0, "RPBE+D3(0)": 1.0}, "outcome": "In r²SCAN+rVV10 no hump of the path rises 0.02 eV over its highest minimum, so that minimum is given as its top. In r²SCAN+rVV10 the top lies 2.8 eV under the free atom, so the barrier and any rate are only those of moving between two bound sites, and not of getting free. In r²SCAN+rVV10 the opening holds the atom 1.2 eV more tightly than the perfect sheet's face does, so getting away costs more than passing.", "energies": {"barrier_from_above_eV": {"r²SCAN+rVV10": 0.0, "HSE06+D3(BJ)": 0.0, "rev-vdW-DF2": 0.0, "RPBE+D3(0)": 0.0}, "binding_energy_eV": {"r²SCAN+rVV10": 2.75, "HSE06+D3(BJ)": 2.46, "rev-vdW-DF2": 2.99, "RPBE+D3(0)": 2.7}, "top_over_the_free_atom_eV": {"r²SCAN+rVV10": -2.75, "HSE06+D3(BJ)": -2.46, "rev-vdW-DF2": -2.99, "RPBE+D3(0)": -2.7}, "deepest_minimum_over_half_a_molecule_of_F₂_eV": {"r²SCAN+rVV10": -1.91, "HSE06+D3(BJ)": -1.71, "rev-vdW-DF2": -1.82, "RPBE+D3(0)": -1.73}, "top_over_half_a_molecule_of_F₂_eV": {"r²SCAN+rVV10": -1.91, "HSE06+D3(BJ)": -1.71, "rev-vdW-DF2": -1.82, "RPBE+D3(0)": -1.73}, "deepest_minimum_over_an_adatom_on_the_perfect_sheet_eV": {"r²SCAN+rVV10": -1.24, "HSE06+D3(BJ)": -1.22, "rev-vdW-DF2": -1.1, "RPBE+D3(0)": -1.17}, "top_over_an_adatom_on_the_perfect_sheet_eV": {"r²SCAN+rVV10": -1.24, "HSE06+D3(BJ)": -1.22, "rev-vdW-DF2": -1.1, "RPBE+D3(0)": -1.17}}, "agreement": {"barrier_from_above": "The 4 functionals span 0.000 eV, and agree on the sign.", "binding_energy": "The 4 functionals span 0.53 eV (19% of r²SCAN+rVV10's value), and agree on the sign.", "top_over_the_free_atom": "The 4 functionals span 0.53 eV (19% of r²SCAN+rVV10's value), and agree on the sign."}, "landing_from_above": {"height_A": 0.21, "nearest_neighbours_A": {"H": [1.8, 1.8, 1.8, 1.8, 1.8, 1.8]}, "moment_in_the_guest's_paw_sphere_muB": 0.0, "guest_bader_charge_e": -0.83, "largest_move_of_a_sheet_atom_A": 0.06, "cell_moment_muB": 0}, "top_of_the_path": {"height_A": 0.21, "nearest_neighbours_A": {"H": [1.8, 1.8, 1.8, 1.8, 1.8, 1.8]}, "moment_in_the_guest's_paw_sphere_muB": 0.0, "guest_bader_charge_e": -0.83, "largest_move_of_a_sheet_atom_A": 0.06, "cell_moment_muB": 0, "energy_of_deforming_the_sheet_alone_eV": 0.04}, "held_in_the_widest_channel": {"about": "In r²SCAN+rVV10 on the quicker settings, with the atom held at the height at which that is narrowest, and all else roughly relaxed on a spring. It needn't be a minimum or a saddle.", "over_the_free_atom_eV": -2.67}, "path": {"about": "From above to below, in r²SCAN+rVV10 on the quicker settings and the coarser mesh. Energies count from the landing from above, and the images' include the smearing's entropy. Images are only roughly relaxed, on springs, and can lie a few per cent over a saddle. Of two humps in a hop that mirror each other only one was climbed.", "steps": [{"minimum_eV": 0.0, "height_A": 0.21, "nearest_neighbours_A": {"H": [1.8, 1.8, 1.8, 1.8, 1.8, 1.8]}}, {"hop": "climbed", "top_eV": "at one of its ends", "images_height_A": [0.21, 0.19, -0.0, -0.19, -0.21], "images_eV": [0.0, 0.0, 0.0, 0.0, 0.0], "images_cell_moment_muB": [0.0, 0.0, 0.0, 0.0, 0.0]}, {"minimum_eV": 0.0, "height_A": -0.21, "nearest_neighbours_A": {"H": [1.8, 1.8, 1.8, 1.8, 1.8, 1.8]}}], "crosses_this_far_from_the_axis_A": 0.0}, "structures": {"about": "Cartesian positions in Å, from r²SCAN+rVV10, of the guest and then of 24 of the sheet's atoms about its way.", "cell": [[14.737, 0.0, 0.0], [-7.368, 12.762, 0.0], [0.0, 0.0, 14.0]], "empty": ["C -1.22 3.56 0.00", "C 0.00 2.89 0.00", "C 2.47 -2.83 0.00", "C 2.50 -1.45 0.00", "C 2.50 1.45 0.00", "C 3.69 0.72 0.00", "C 1.22 3.56 0.00", "C 2.47 2.83 0.00", "C 3.69 -0.72 0.00", "C -3.69 0.72 0.00", "C -2.47 -2.83 0.00", "C -1.22 -3.56 0.00", "C -3.69 -0.72 0.00", "C -2.50 -1.45 0.00", "C -2.50 1.45 0.00", "C -2.47 2.83 0.00", "C 0.00 -2.89 0.00", "C 1.22 -3.56 0.00", "H -1.57 -0.91 0.00", "H -1.57 0.91 0.00", "H 0.00 1.81 0.00", "H 1.57 0.91 0.00", "H 1.57 -0.91 0.00", "H 0.00 -1.81 0.00"], "landing_from_above": ["F 0.00 0.00 0.22", "C -1.22 3.55 0.01", "C 0.00 2.88 0.02", "C 2.47 -2.83 0.01", "C 2.49 -1.44 0.02", "C 2.49 1.44 0.01", "C 3.69 0.72 0.01", "C 1.22 3.55 0.01", "C 2.47 2.83 0.01", "C 3.68 -0.72 0.01", "C -3.68 0.72 0.01", "C -2.47 -2.83 0.01", "C -1.22 -3.55 0.01", "C -3.69 -0.72 0.01", "C -2.49 -1.44 0.02", "C -2.49 1.44 0.02", "C -2.47 2.83 0.01", "C 0.00 -2.88 0.02", "C 1.22 -3.55 0.01", "H -1.55 -0.90 0.05", "H -1.55 0.89 0.05", "H 0.00 1.79 0.04", "H 1.55 0.90 0.04", "H 1.55 -0.89 0.05", "H 0.00 -1.79 0.05"], "top_of_the_path": ["F 0.00 0.00 0.22", "C -1.22 3.55 0.01", "C 0.00 2.88 0.02", "C 2.47 -2.83 0.01", "C 2.49 -1.44 0.02", "C 2.49 1.44 0.01", "C 3.69 0.72 0.01", "C 1.22 3.55 0.01", "C 2.47 2.83 0.01", "C 3.68 -0.72 0.01", "C -3.68 0.72 0.01", "C -2.47 -2.83 0.01", "C -1.22 -3.55 0.01", "C -3.69 -0.72 0.01", "C -2.49 -1.44 0.02", "C -2.49 1.44 0.02", "C -2.47 2.83 0.01", "C 0.00 -2.88 0.02", "C 1.22 -3.55 0.01", "H -1.55 -0.90 0.05", "H -1.55 0.89 0.05", "H 0.00 1.79 0.04", "H 1.55 0.90 0.04", "H 1.55 -0.89 0.05", "H 0.00 -1.79 0.05"]}, "run_times": ["r²SCAN+rVV10 relaxations of the perfect sheet's unit in VASP, at eight lattice constants (2 atoms): 292 s on 8 vCPUs (AMD EPYC).", "r²SCAN+rVV10 relaxation in VASP, with any trials of other spin states, 6 runs (72 to 73 atoms): 550 to 4,628 s each on 16 vCPUs (AMD EPYC, Intel Xeon).", "a search for resting places and paths, by the learned potential PET-MAD-S 1.6 (73 atoms): 231 s on 8 vCPUs (AMD EPYC).", "r²SCAN+rVV10 relaxation of one image across its path, in VASP, 4 runs (73 atoms): 651 to 888 s each on 16 vCPUs (AMD EPYC).", "single points in VASP, with any trials of other spin states, by r²SCAN+rVV10, rev-vdW-DF2, RPBE+D3(0), 2 runs (72 to 73 atoms): 2,180 to 5,494 s each on 16 vCPUs (AMD EPYC).", "single points in VASP, with any trials of other spin states, by r²SCAN+rVV10, HSE06+D3(BJ), 2 runs (72 to 73 atoms): 1,112 to 4,318 s each on 32 vCPUs (AMD EPYC, Intel Xeon).", "single points in VASP, with any trials of other spin states, by r²SCAN+rVV10 (72 atoms): 420 s on 16 vCPUs (AMD EPYC).", "single points in VASP, with any trials of other spin states, by r²SCAN+rVV10, rev-vdW-DF2, RPBE+D3(0), 2 runs (1 to 2 atoms): 195 to 366 s each on 8 vCPUs (AMD EPYC).", "single points in VASP, with any trials of other spin states, by r²SCAN+rVV10, HSE06+D3(BJ), 2 runs (1 to 2 atoms): 161 to 342 s each on 8 vCPUs (AMD EPYC).", "single points in VASP, with any trials of other spin states, by r²SCAN+rVV10 (1 atoms): 207 s on 8 vCPUs (AMD EPYC).", "r²SCAN+rVV10 relaxation in VASP, with any trials of other spin states (2 atoms): 161 s on 8 vCPUs (Intel Xeon)."]}